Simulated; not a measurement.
{"title": "First ligand exchange, on TiN(111), with a full layer of NH in the places of the next N: TiBr₄ binds at N–H and loses Br as HBr", "sort": "first ligand exchange", "process": "Steps of this sort occur in a precursor's half-cycle of atomic layer deposition. These molecules and this surface are one of many combinations that were calculated for comparison, and need not be a working process.", "equation": "N–H* + TiBr₄ → N–TiBr₃* + HBr", "notation": "A star marks what is bound to the surface.", "surface": "TiN(111), with a full layer of NH in the places of the next N", "molecules": ["TiBr₄, titanium tetrabromide", "HBr, hydrogen bromide"], "series": [{"series": "on several surfaces: TiBr₄ binds at X–H and loses Br as HBr", "what_changes": "the surface", "here": "TiN(111), with a full layer of NH in the places of the next N"}, {"series": "on TiN(111), with a full layer of NH in the places of the next N: TiL₄ binds at N–H and loses L as HL", "what_changes": "the ligand L", "here": "Br"}], "method": {"slab": "The slab was cut from the bulk crystal, with 7 atomic layers, of which 4 are Ti. The lowest 3 are held at the bulk's places. A held layer of O covers its back. The cell has r²SCAN+rVV10's own lattice constants. The full, ordered layer is an idealised ending. For this record DFT relaxed all but the 48 held atoms of the slab's 120 (Ti₄₈N₄₈H₁₂O₁₂), in a periodic cell of 10.35 by 10.35 Å at 120° (0.93 nm²) that is 27.5 Å high.", "dft": "Plane-wave PAW DFT in our DFT code, with a cutoff of 540 eV (around which the plane waves fade out), a 3×3 mesh of k-points shifted from Γ by 0.5 and 0.5 of a step, Gaussian smearing of 0.2 eV and a dipole correction. Each gas is one molecule in a box, at the same cutoff. Structures were converged on r²SCAN+rVV10's own forces, to 0.03 eV/Å unless a doubt says otherwise, by our optimiser, in which a learned potential only chooses the next point. Each energy is then a single point with a search for lower electronic states, magnetic ones included. The values in rev-vdW-DF2 and RPBE are such single points on r²SCAN+rVV10's structures, and not those methods' own minima or saddles. RPBE has no dispersion term, so can put a state that dispersion binds, as it does a large adsorbed molecule, far too high.", "search": "Paths were searched with the potential PET-MAD (PET-MAD-S 1.6, learned from r²SCAN without spin), with D3(BJ) added. From 8 choices of reacting atoms it relaxed 217 poses with the bonds half made, tried to climb from 18 of them to saddles, and drove the bonds from 20 other starts, and found 13 paths, repeats included. The choices were of these sorts: at an NH bonded to three Ti, with that group's own hydrogen; at an NH bonded to three Ti, with the proton of a neighbour, an NH bonded to three Ti; at an NH bonded to three Ti, with that group's own hydrogen, from a start that also touches an NH bonded to three Ti. A second learned potential made 131 further searches for saddles and relaxed 200 poses of the adsorbed gas. 10 of the lowest paths were then tried in DFT. The record gives one that runs downhill from the gas if there is one, and otherwise the lowest, preferring those without side reactions. Each saddle has a negative curvature in DFT, and was followed down on both sides. A lower path, or another reaction altogether, may exist. Any barrier between the gas and the path's start wasn't searched for in DFT.", "zero_point_terms": "They are harmonic, from the vibrations of 14 atoms at and around the reacting bonds, with all the others held. Each is for r²SCAN+rVV10's own states, and needn't suit a method whose value is between others.", "warnings": "The optimiser's points go through the program's interface for dynamics, which can warn of a trajectory's energy whenever the search jumps to an unrelated structure. A real change of electronic state at a given structure shows against its single point, and is then listed as a doubt."}, "known_errors": ["This sort of step missed our check against measurements. Against 4 measured apparent activation energies, of silanes with silica's OH and of water with Al–CH₃, with zero-point terms added, r²SCAN+rVV10 was off by 0.27 eV on average (31% of their mean size), and too low in 2. On the same structures the error was 0.26 eV (30%) in HSE06-D3(BJ), 0.28 eV (33%) in rev-vdW-DF2, 0.48 eV (56%) in RPBE. Of 5 differences over 0.3 eV between those cases, r²SCAN+rVV10 had the right sign in 3, and was off by 0.45 eV (55%) on average. One reference was measured in supercritical CO₂, and one is our slope through two measured rates. No barrier of a metal precursor, or on a nitride, was checked. As a rough test of energies, one molecule's ligand exchanges in r²SCAN+rVV10 released this share of a whole cycle's measured heat, which includes the film's condensation: 72% for Al₂O₃.", "In 97 random steps of this kind, searched with one potential, a second search with twice the tries found a path more than 0.1 eV lower, or one with no barrier, in 16, where barriers averaged 0.9 eV. Three slower ones hadn't ended, and neither search can find a mechanism that wasn't among its routes.", "On our structures, mostly of non-metals, VASP's single points repeated 133 of r²SCAN+rVV10's barriers to 0.008 eV on average (1% of their mean size), and 159 reaction energies to 0.012 eV (1%). A finer k-mesh moved such values by under 0.01 eV on average (under 1%), and by 0.17 eV at most.", "Energies are electronic ones, extrapolated to no smearing, with no zero-point, thermal or entropy terms and no spin–orbit coupling. They hold for this slab and coverage, and the slab's size wasn't varied for this case."], "doubts": ["Some of these results are doubtful; see the notes after them."], "reacting_bonds": {"site_and_mechanism": "at an NH bonded to three Ti, with the proton of a neighbour, an NH bonded to three Ti", "bonds_to_form": ["H104–Br123", "Ti121–N97"], "bonds_to_break": ["N103–H104"], "pairs_that_the_search_drew_together": ["H98–N103"], "bonds_free_to_break_or_stay": ["Ti121–Br123", "N97–H98"]}, "outcome": "Two saddles were found on the path. The path's largest rise is from the adsorbed complex to the products apart.", "values": [{"quantity": "barrier", "definition": "The energy of saddle 1 less that of the adsorbed complex. It's the path's largest rise from a minimum to a later saddle. The path itself starts 0.63 eV above the latter, and no barrier between those two was calculated. In RPBE, another of the path's saddles or minima gives a larger value, which is the one given.", "eV": {"r²SCAN+rVV10": 0.85, "rev-vdW-DF2": 1.02, "RPBE": 1.57}, "agreement": "The slab's 2 methods with dispersion span 0.17 eV, or 20% of r²SCAN+rVV10's value.", "zero_point_term_to_add_eV": {"r²SCAN+rVV10": -0.02}}, {"quantity": "saddle's energy from the gas", "definition": "The energy of saddle 1 less that of the reactants apart. It's negative where the saddle lies below the gas's level. In RPBE, another of the path's saddles or minima gives a larger value, which is the one given.", "eV": {"r²SCAN+rVV10": -0.39, "rev-vdW-DF2": 0.07, "RPBE": 1.32}, "agreement": "The slab's 2 methods with dispersion disagree on the sign, and span 0.46 eV, or 118% of r²SCAN+rVV10's value. RPBE, without dispersion, has the opposite sign to r²SCAN+rVV10.", "zero_point_term_to_add_eV": {"r²SCAN+rVV10": -0.03}}, {"quantity": "reverse barrier, out of an earlier well", "definition": "The energy of saddle 1 less that of intermediate 2. It's the largest such rise on the way back from the path's end. Intermediate 2 comes before the step's own change is complete, and from the path's end back to it the largest rise is only 0.13 eV in r²SCAN+rVV10.", "eV": {"r²SCAN+rVV10": 0.76, "rev-vdW-DF2": 1.04, "RPBE": 0.47}, "agreement": "The slab's 2 methods with dispersion span 0.28 eV, or 37% of r²SCAN+rVV10's value.", "zero_point_term_to_add_eV": {"r²SCAN+rVV10": -0.03}}, {"quantity": "largest rise", "definition": "Each method's own largest rise from one state to a later one, between the reactants and the products, among the states that it calculated. In r²SCAN+rVV10 it's from the adsorbed complex to the products apart.", "eV": {"r²SCAN+rVV10": 1.1, "rev-vdW-DF2": 1.02, "RPBE": 1.57}, "agreement": "The slab's 2 methods with dispersion span 0.08 eV, or 7% of r²SCAN+rVV10's value.", "zero_point_term_to_add_eV": {"r²SCAN+rVV10": -0.12}}, {"quantity": "adsorption energy", "definition": "The energy of the adsorbed complex less that of the reactants apart. It's negative where the gas binds, before it reacts. Only places near the reacting sites were searched.", "eV": {"r²SCAN+rVV10": -1.24, "rev-vdW-DF2": -0.95, "RPBE": -0.25}, "agreement": "The slab's 2 methods with dispersion agree on the sign, and span 0.29 eV, or 23% of r²SCAN+rVV10's value. RPBE, without dispersion, has the same sign as r²SCAN+rVV10.", "zero_point_term_to_add_eV": {"r²SCAN+rVV10": -0.01}}, {"quantity": "reaction energy", "definition": "The energy of the products apart less that of the reactants apart. It's negative where the step releases energy. The surface after was relaxed from this path's end, and may not be in its lowest form.", "eV": {"r²SCAN+rVV10": -0.14, "rev-vdW-DF2": -0.02, "RPBE": 1.14}, "agreement": "The slab's 2 methods with dispersion agree on the sign, and span 0.12 eV, or 86% of r²SCAN+rVV10's value. RPBE, without dispersion, has the opposite sign to r²SCAN+rVV10.", "zero_point_term_to_add_eV": {"r²SCAN+rVV10": -0.12}}, {"quantity": "reaction energy to the lowest product found", "definition": "The same equation's energy, to the lowest product of a separate search over sites and conformers, which a learned potential proposed and DFT relaxed. No path to that product was calculated. This case's series take this value. Its route or site, before it relaxed: at an NH bonded to three Ti, with the proton of a neighbour, an NH bonded to three Ti. In it N95 is bonded to Ti121, Ti81, Ti78 and Ti82; N97 is bonded to H98, Ti82, Ti79, Ti83 and Ti121; Ti121 is bonded to N95, N97, N91, Br124, Br123 and Br125.", "eV": {"r²SCAN+rVV10": -0.91, "rev-vdW-DF2": -0.77, "RPBE": 0.37}, "agreement": "The slab's 2 methods with dispersion agree on the sign, and span 0.14 eV, or 15% of r²SCAN+rVV10's value. RPBE, without dispersion, has the opposite sign to r²SCAN+rVV10."}, {"quantity": "reaction energy before anything leaves", "definition": "The energy of the path's end less that of the reactants apart.", "eV": {"r²SCAN+rVV10": -0.67, "rev-vdW-DF2": -0.5, "RPBE": 1.12}, "agreement": "The slab's 2 methods with dispersion agree on the sign, and span 0.17 eV, or 25% of r²SCAN+rVV10's value. RPBE, without dispersion, has the opposite sign to r²SCAN+rVV10.", "zero_point_term_to_add_eV": {"r²SCAN+rVV10": -0.09}}, {"quantity": "desorption energy of what leaves", "definition": "The energy of the products apart less that of the path's end. It includes the surface's relaxation afterwards, and no barrier to it was searched for.", "eV": {"r²SCAN+rVV10": 0.53, "rev-vdW-DF2": 0.48, "RPBE": 0.02}, "agreement": "The slab's 2 methods with dispersion agree on the sign, and span 0.05 eV, or 9% of r²SCAN+rVV10's value.", "zero_point_term_to_add_eV": {"r²SCAN+rVV10": -0.03}}], "rate_constants": {"about": "log₁₀ of rates in s⁻¹ over one saddle at one site, by harmonic transition-state theory. Each takes its method's energies, and r²SCAN+rVV10's quantum vibrations of the atoms that the zero-point terms cover, with those under 50 cm⁻¹ raised to that. The spread is that of the methods with dispersion. It isn't the whole error, since tunnelling, other paths, anharmonic motion and the other atoms' entropy are left out. None is given where a barrier is too low for the theory, or from a molecule that the method binds by under 3kT. They haven't been checked against measurements, and aren't rates of growth or etching.", "tables": [{"of": "From the gas over saddle 1. It's for a free site and an ideal gas at 1 Torr, and holds while adsorbed molecules mostly desorb again. None is given where they would mostly fill the site. The products lie above this saddle, so the whole step can be far slower.", "rates": [{"celsius": 200, "log10_per_second": {"r²SCAN+rVV10": null, "rev-vdW-DF2": -0.7, "RPBE": -13.7}}, {"celsius": 300, "log10_per_second": {"r²SCAN+rVV10": 3.6, "rev-vdW-DF2": -0.5, "RPBE": -11.2}, "spread_in_decades": 4.1}, {"celsius": 400, "log10_per_second": {"r²SCAN+rVV10": 3.2, "rev-vdW-DF2": -0.3, "RPBE": -9.4}, "spread_in_decades": 3.5}]}, {"of": "From the adsorbed complex over saddle 1. The molecule can desorb instead, so this doesn't rank gases by how readily they react. The products lie above this saddle, so the whole step can be far slower.", "rates": [{"celsius": 100, "log10_per_second": {"r²SCAN+rVV10": 0.7, "rev-vdW-DF2": -1.6, "RPBE": -8.7}, "spread_in_decades": 2.3}, {"celsius": 200, "log10_per_second": {"r²SCAN+rVV10": 3.0, "rev-vdW-DF2": 1.3, "RPBE": -4.4}, "spread_in_decades": 1.7}, {"celsius": 300, "log10_per_second": {"r²SCAN+rVV10": 4.6, "rev-vdW-DF2": 3.1, "RPBE": -1.5}, "spread_in_decades": 1.5}, {"celsius": 400, "log10_per_second": {"r²SCAN+rVV10": 5.7, "rev-vdW-DF2": 4.4, "RPBE": 0.5}, "spread_in_decades": 1.3}]}, {"of": "Backwards from intermediate 2 over saddle 1.", "rates": [{"celsius": 100, "log10_per_second": {"r²SCAN+rVV10": 3.0, "rev-vdW-DF2": -0.7, "RPBE": 7.0}, "spread_in_decades": 3.7}, {"celsius": 200, "log10_per_second": {"r²SCAN+rVV10": 5.2, "rev-vdW-DF2": 2.2, "RPBE": 8.3}, "spread_in_decades": 3.0}, {"celsius": 300, "log10_per_second": {"r²SCAN+rVV10": 6.6, "rev-vdW-DF2": 4.1, "RPBE": 9.2}, "spread_in_decades": 2.5}, {"celsius": 400, "log10_per_second": {"r²SCAN+rVV10": 7.6, "rev-vdW-DF2": 5.5, "RPBE": 9.8}, "spread_in_decades": 2.1}]}]}, "notes": ["Where two minima follow each other on the path, the saddle between them wasn't located. They can differ in conformation or in bonding."], "states": {"about": "All of these are r²SCAN+rVV10's, unless a key names another method. An atom's number is its place in the cell, and a bonded neighbour is any atom within about 1.3 times the sum of the covalent radii, which at a saddle can be a mere contact. Energies count from the surface before the step, with any arriving gas far away. An imaginary wavenumber is from DFT's curvature along a direction that the optimiser's model gave, so its size is a lower limit. Stiff vibrations are the harmonic ones above 1300 cm⁻¹, of the atoms around the reacting bonds alone. Atoms' moments are Hirshfeld's. Where a molecule has no bound empty level, its LUMO is a state of its box. The dipole is the whole cell's, and is positive where its positive end is on top.", "in_order": [{"state": "the surface before the step", "is": "a minimum", "lengths_Å": {"N103–H104": 1.01, "H98–N103": 3.16, "N97–H98": 1.01}, "stiff_vibrations_per_cm": [3509, 3512], "bonded_neighbours_Å": {"N97": "H98 1.01, Ti82 2.03, Ti79 2.03, Ti83 2.03", "H98": "N97 1.01", "N103": "H104 1.01, Ti82 2.03, Ti84 2.03, Ti73 2.03", "H104": "N103 1.01"}, "bader_charges_e": {"N97": -1.45, "H98": 0.35, "N103": -1.45, "H104": 0.35}, "work_function_eV": 2.49, "dipole_e_Å": 1.76}, {"state": "the arriving gas", "is": "a molecule of TiBr₄", "lengths_Å": {"Ti121–Br123": 2.32}, "bonded_neighbours_Å": {"Ti121": "Br123 2.32, Br124 2.32, Br125 2.32, Br122 2.32", "Br123": "Ti121 2.32"}, "bader_charges_e": {"Ti121": 1.87, "Br123": -0.47}, "homo_lumo_gap_eV": {"r²SCAN+rVV10": 3.4}}, {"state": "the adsorbed complex", "is": "a minimum off the path, the lowest that was found with the gas whole, which may lie at another site", "energy_eV": -1.24, "lengths_Å": {"Ti121–Br123": 2.41, "Br125–H96": 2.66, "Br125–H104": 2.67}, "stiff_vibrations_per_cm": [3447, 3478], "bonded_neighbours_Å": {"H96": "N95 1.02", "H104": "N103 1.02", "Ti121": "Br124 2.34, Br122 2.41, Br123 2.41, Br125 2.41", "Br123": "Ti121 2.41", "Br125": "Ti121 2.41"}, "bader_charges_e": {"H96": 0.4, "H104": 0.4, "Ti121": 1.77, "Br123": -0.61, "Br125": -0.61, "sum over the atoms from the gas": -0.58}, "moments_muB": {"cell": -0.71, "H96": 0.0, "H104": 0.0, "Ti121": -0.68, "Br123": -0.01, "Br125": -0.02}, "work_function_eV": 4.98, "dipole_e_Å": 0.48}, {"state": "the path's start", "is": "a minimum", "energy_eV": -0.61, "lengths_Å": {"H104–Br123": 3.03, "Ti121–N97": 3.65, "N103–H104": 1.02, "H98–N103": 3.01, "Ti121–Br123": 2.48, "N97–H98": 1.02}}, {"state": "saddle 1", "is": "a saddle", "energy_eV": -0.39, "lengths_Å": {"H104–Br123": 2.62, "Ti121–N97": 2.78, "N103–H104": 1.02, "H98–N103": 2.65, "Ti121–Br123": 2.55, "N97–H98": 1.04}, "angles_deg": {"N103–H104–Br123": 145, "Ti121–Br123–H104": 105, "Br123–Ti121–N97": 77, "H98–N97–Ti121": 57}, "imaginary_wavenumber_per_cm": 135, "stiff_vibrations_per_cm": [3124, 3388], "bonded_neighbours_Å": {"N97": "H98 1.04, Ti83 2.03, Ti79 2.03, Ti82 2.14", "H98": "N97 1.04", "N103": "H104 1.02, Ti73 2.00, Ti84 2.01, Ti82 2.04", "H104": "N103 1.02", "Ti121": "Br125 2.47, Br122 2.47, Br124 2.51, Br123 2.55", "Br123": "Ti121 2.55"}, "bader_charges_e": {"N97": -1.53, "H98": 0.38, "N103": -1.47, "H104": 0.42, "Ti121": 1.75, "Br123": -0.62}, "moments_muB": {"cell": -0.96, "N97": 0.0, "H98": 0.0, "N103": 0.0, "H104": 0.0, "Ti121": -0.94, "Br123": -0.01}, "work_function_eV": 5.62, "dipole_e_Å": 0.15}, {"state": "intermediate 1", "is": "a minimum", "energy_eV": -0.79, "lengths_Å": {"H104–Br123": 2.59, "Ti121–N97": 1.97, "N103–H104": 1.02, "H98–N103": 2.39, "Ti121–Br123": 2.5, "N97–H98": 1.05}, "other_bonds_since_the_reactants": "Ti82–H98 and H98–Ti121 formed, and Ti82–N97 parted"}, {"state": "intermediate 2", "is": "a minimum", "energy_eV": -1.15, "lengths_Å": {"H104–Br123": 3.03, "Ti121–N97": 2.17, "N103–H104": 1.03, "H98–N103": 3.21, "Ti121–Br123": 4.53, "N97–H98": 1.03}, "stiff_vibrations_per_cm": [3243, 3370], "bonded_neighbours_Å": {"N97": "H98 1.03, Ti79 2.08, Ti82 2.08, Ti83 2.16, Ti121 2.17", "H98": "N97 1.03", "N103": "H104 1.03, Ti84 1.99, Ti73 1.99, Ti82 2.02", "H104": "N103 1.03", "Ti121": "N91 2.17, N97 2.17, N95 2.17, Br122 2.46, Br124 2.46, Br125 2.46", "Br123": "none"}, "bader_charges_e": {"N97": -1.56, "H98": 0.41, "N103": -1.47, "H104": 0.44, "Ti121": 2.0, "Br123": -0.61}, "work_function_eV": 6.02, "dipole_e_Å": -0.05, "other_bonds_since_the_reactants": "N91–Ti121 and N95–Ti121 formed"}, {"state": "saddle 2", "is": "a saddle", "energy_eV": -0.55, "lengths_Å": {"H104–Br123": 1.48, "Ti121–N97": 2.13, "N103–H104": 1.83, "H98–N103": 3.19, "Ti121–Br123": 5.25, "N97–H98": 1.03}, "angles_deg": {"N103–H104–Br123": 168, "Ti121–Br123–H104": 40, "Br123–Ti121–N97": 81, "H98–N97–Ti121": 88}, "imaginary_wavenumber_per_cm": 27, "stiff_vibrations_per_cm": [1872, 3309], "bonded_neighbours_Å": {"N97": "H98 1.03, Ti79 2.06, Ti82 2.09, Ti121 2.13, Ti83 2.17", "H98": "N97 1.03", "N103": "Ti73 1.92, Ti82 1.92, Ti84 1.93", "H104": "Br123 1.48", "Ti121": "N91 2.11, N97 2.13, N95 2.14, Br125 2.45, Br122 2.52, Br124 2.55", "Br123": "H104 1.48"}, "bader_charges_e": {"N97": -1.57, "H98": 0.42, "N103": -1.41, "H104": 0.25, "Ti121": 2.0, "Br123": -0.27}, "work_function_eV": 5.54, "dipole_e_Å": 0.19, "other_bonds_since_the_reactants": "N91–Ti121 and N95–Ti121 formed"}, {"state": "the path's end", "is": "a minimum", "energy_eV": -0.67, "lengths_Å": {"H104–Br123": 1.46, "Ti121–N97": 2.11, "N103–H104": 3.01, "H98–N103": 3.21, "Ti121–Br123": 4.92, "N97–H98": 1.03}, "stiff_vibrations_per_cm": [2170, 3371], "bonded_neighbours_Å": {"N97": "H98 1.03, Ti79 2.09, Ti82 2.09, Ti121 2.11, Ti83 2.16", "H98": "N97 1.03", "N103": "Ti73 1.90, Ti84 1.90, Ti82 1.90", "H104": "Br123 1.46", "Ti121": "N91 2.10, N97 2.11, N95 2.11, Br124 2.52, Br122 2.52, Br125 2.53", "Br123": "H104 1.46"}, "bader_charges_e": {"N97": -1.56, "H98": 0.41, "N103": -1.37, "H104": 0.2, "Ti121": 2.0, "Br123": -0.23}, "work_function_eV": 5.5, "dipole_e_Å": 0.21, "other_bonds_since_the_reactants": "N91–Ti121 and N95–Ti121 formed"}, {"state": "the surface after the step", "is": "a minimum", "lengths_Å": {"Ti121–N97": 2.11, "H98–N103": 3.21, "N97–H98": 1.03}, "stiff_vibrations_per_cm": [3375], "bonded_neighbours_Å": {"N97": "H98 1.03, Ti79 2.09, Ti82 2.09, Ti121 2.11, Ti83 2.17", "H98": "N97 1.03", "N103": "Ti84 1.89, Ti73 1.89, Ti82 1.90", "Ti121": "N95 2.11, N97 2.11, N91 2.14, Br125 2.45, Br122 2.53, Br124 2.53"}, "bader_charges_e": {"N97": -1.56, "H98": 0.41, "N103": -1.36, "Ti121": 2.0}, "work_function_eV": 5.36, "dipole_e_Å": 0.28, "other_bonds_since_the_reactants": "N91–Ti121 and N95–Ti121 formed"}, {"state": "the leaving gas", "is": "a molecule of HBr", "lengths_Å": {"H104–Br123": 1.42}, "stiff_vibrations_per_cm": [2636], "bonded_neighbours_Å": {"H104": "Br123 1.42", "Br123": "H104 1.42"}, "bader_charges_e": {"H104": 0.13, "Br123": -0.13}, "homo_lumo_gap_eV": {"r²SCAN+rVV10": 6.8}}]}, "structures": {"about": "Positions in Å of the reacting groups and the atoms that hold them, with the vacuum along +z. The slab is periodic in its plane, so two bonded atoms may be printed a cell apart. The minima and saddles are r²SCAN+rVV10's.", "the path's start": "Ti73 6.04 7.47 14.31; Ti79 0.86 7.47 14.30; Ti82 3.45 5.97 14.27; Ti83 3.45 8.96 14.29; Ti84 6.03 4.48 14.31; N91 0.01 5.98 15.35; N95 2.59 4.49 15.35; N97 2.59 7.47 15.33; H98 2.67 7.33 16.34; N103 5.17 5.98 15.35; H104 5.10 5.99 16.37; Ti121 1.91 8.56 18.75; Br122 -0.26 7.37 18.56; Br123 3.11 6.39 18.61; Br124 0.72 10.72 18.62; Br125 4.06 9.76 18.57", "saddle 1": "Ti73 6.03 7.46 14.31; Ti79 0.87 7.47 14.33; Ti82 3.46 5.96 14.23; Ti83 3.44 8.96 14.33; Ti84 6.04 4.48 14.31; N91 0.00 5.96 15.34; N95 2.59 4.49 15.34; N97 2.57 7.50 15.43; H98 2.88 6.94 16.25; N103 5.17 5.98 15.34; H104 5.07 5.97 16.36; Ti121 2.12 8.28 18.06; Br122 -0.01 7.11 18.50; Br123 3.37 6.07 18.34; Br124 0.90 10.45 18.37; Br125 4.23 9.49 18.51", "saddle 2": "Ti73 6.02 7.43 14.37; Ti79 0.84 7.50 14.24; Ti82 3.54 5.97 14.34; Ti83 3.45 8.96 14.25; Ti84 6.03 4.51 14.35; N91 0.06 5.96 15.44; N95 2.55 4.57 15.47; N97 2.51 7.42 15.44; H98 2.87 7.92 16.26; N103 5.20 5.97 15.31; H104 5.88 5.77 17.00; Ti121 1.67 6.01 16.80; Br122 1.17 4.00 18.23; Br123 6.70 5.52 18.21; Br124 0.03 7.40 18.17; Br125 3.44 6.76 18.32", "the path's end": "Ti73 6.02 7.43 14.38; Ti79 0.84 7.50 14.25; Ti82 3.54 5.97 14.32; Ti83 3.44 8.96 14.25; Ti84 6.02 4.52 14.37; N91 0.06 5.97 15.47; N95 2.55 4.54 15.46; N97 2.54 7.41 15.46; H98 2.86 7.93 16.28; N103 5.19 5.97 15.27; H104 6.05 5.96 18.16; Ti121 1.71 5.98 16.76; Br122 0.78 4.15 18.22; Br123 7.46 5.94 18.51; Br124 0.65 7.72 18.22; Br125 3.78 6.06 18.20"}, "notes_on_the_results": {"doubts": ["The path's start lies 0.63 eV above the adsorbed complex. No path up to it was converged, so a higher saddle may lie there. Or a much easier way may start from that complex.", "This path's product lies 0.8 eV above the lowest that was found in r²SCAN+rVV10, so the rise to it is this path's alone, and the step's may be far lower."]}, "run_times": ["search for the step's paths with the learned potential PET-MAD and D3(BJ) (125 atoms): 7,685 s on 16 vCPUs (AMD EPYC).", "first guesses at the step's saddles with the learned potential PET-MAD and D3(BJ) (125 atoms): 560 s on 16 vCPUs (AMD EPYC).", "searches for saddles and their ends with a learned potential, and not DFT, 3 runs (125 atoms): 15 to 516 s each on one shared H100.", "turning groups about their bonds, with no energies: 3 s on 4 vCPUs (AMD EPYC).", "relaxations with a learned potential, and not DFT, 2 runs (123 to 125 atoms): 15 to 36 s each on one shared H100.", "checks of the proposed structures with the learned potential PET-MAD and D3(BJ), 2 runs (125 atoms): 50 to 436 s each on 8 vCPUs (AMD EPYC).", "r²SCAN+rVV10 relaxation in our DFT code, with the learned potential PET-MAD choosing the steps, 8 runs (120 to 125 atoms): 115 to 382 s each on 16 vCPUs (AMD EPYC, Intel Xeon).", "r²SCAN+rVV10 single point in our DFT code, with a search for lower electronic states, 14 runs (120 to 125 atoms): 615 to 5,494 s each on 16 vCPUs (AMD EPYC, AMD EPYC 9755, Intel Xeon, Intel Xeon 6975P-C).", "r²SCAN+rVV10 relaxation of a molecule in our DFT code, with the learned potential PET-MAD choosing the steps, 2 runs (2 to 5 atoms): 20 to 32 s each on 8 vCPUs (AMD EPYC, Intel Xeon).", "r²SCAN+rVV10 single point of a molecule in our DFT code, with a search for lower electronic states, 2 runs (2 to 5 atoms): 29 to 34 s each on 8 vCPUs (AMD EPYC, Intel Xeon).", "r²SCAN+rVV10 search for saddles and their ends in our DFT code, with the learned potential PET-MAD choosing the steps (125 atoms): 8,806 s on 16 vCPUs (AMD EPYC).", "r²SCAN+rVV10 search for saddles and their ends in our DFT code, with the learned potential PET-MAD choosing the steps (125 atoms): 28,125 s on 32 vCPUs (AMD EPYC).", "r²SCAN+rVV10 single point in our DFT code, with a search for lower electronic states, 9 runs (125 atoms): 200 to 667 s each on 32 vCPUs (AMD EPYC, Intel Xeon).", "r²SCAN+rVV10 relaxation in our DFT code, with the learned potential PET-MAD choosing the steps, 3 runs (125 atoms): 458 to 685 s each on 32 vCPUs (AMD EPYC, Intel Xeon).", "search for the lowest product with the learned potential PET-MAD and D3(BJ) (125 atoms): 310 s on 16 vCPUs (Intel Xeon).", "rev-vdW-DF2 single point in our DFT code, with a search for lower electronic states, 3 runs (120 to 125 atoms): 320 to 898 s each on 16 vCPUs (AMD EPYC, Intel Xeon).", "RPBE single point in our DFT code, with a search for lower electronic states, 3 runs (120 to 125 atoms): 341 to 497 s each on 16 vCPUs (AMD EPYC, Intel Xeon).", "rev-vdW-DF2 single point of a molecule in our DFT code, with a search for lower electronic states, 2 runs (2 to 5 atoms): 16 to 30 s each on 8 vCPUs (AMD EPYC, Intel Xeon).", "RPBE single point of a molecule in our DFT code, with a search for lower electronic states, 2 runs (2 to 5 atoms): 12 to 16 s each on 8 vCPUs (AMD EPYC, Intel Xeon).", "rev-vdW-DF2 single points on 5 structures in our DFT code, with a search for lower electronic states (125 atoms): 1,066 s on 32 vCPUs (AMD EPYC).", "RPBE single points on 5 structures in our DFT code, with a search for lower electronic states (125 atoms): 1,125 s on 32 vCPUs (AMD EPYC).", "r²SCAN+rVV10 force constants by finite differences in our DFT code, 5 runs (120 to 125 atoms): 3,149 to 6,780 s each on 16 vCPUs (AMD EPYC 9755, Intel Xeon).", "r²SCAN+rVV10 force constants by finite differences in our DFT code, 2 runs (125 atoms): 2,932 to 4,721 s each on 32 vCPUs (AMD EPYC, Intel Xeon).", "r²SCAN+rVV10 force constants by finite differences in our DFT code, 2 runs (2 to 5 atoms): 34 to 78 s each on 8 vCPUs (AMD EPYC, AMD EPYC 9755)."]}